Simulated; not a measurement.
{"formula": "KFeCr2O7(O2)", "space_group": "P2_1/m", "property": "refractive index and optical absorption", "method": {"name": "r²SCAN+U by independent particles, moved to HSE06's gap, without excitons, local fields, phonons or spin–orbit coupling", "program": "dft", "known_error": "We have no test on magnets, and in our tests on 54 other crystals with direct gaps over 1.2 eV, it missed the refractive index measured below the gap by 3% on average."}, "notes": ["In a magnet one shift for all transitions is crude, and those within an ion's own shell, which colour many such crystals, are missing.", "Local fields, which are strong in an O–O pair, would lower the index most along its bond, and can halve the birefringence.", "The onsets share the error of HSE06's gap. In our tests on 44 magnetic insulators of 3d metals, HSE06 missed the measured gap, mostly an edge of absorption, by 0.7 eV on average, and was usually too wide.", "Coordinates of k are in the reciprocal axes of the conventional cell.", "The remaining notes are on the crystal's structure and ground state.", "In our tests on oxides, the gap in r²SCAN with a U missed measured ones by 0.5 eV on average, and was about as often too wide as too narrow.", "r²SCAN+U can choose the wrong magnetic order, or give one to a crystal that really has none."], "caution": "The crystal's structure or ground state is in some doubt; see the notes after the results.", "values": {"refractive_index_at_long_wavelengths": 2.16, "electronic_permittivity": 4.68, "refractive_index_at_589_nm": 2.59, "refractive_index_at_589_nm_by_polarisation": {"at 22° from a": 2.24, "along b": 2.36, "at 19° from c": 3.1}, "birefringence_at_long_wavelengths": 0.197, "birefringence_at_589_nm": 0.858, "abbe_number": null, "onset_of_direct_absorption_at_1_per_μm_eV": 1.96, "onset_above_band_gap_eV": 0.53, "onset_of_direct_absorption_at_10_per_μm_eV": 2.4, "direct_absorption_at_589_nm_per_μm": 3.7, "efficiency_of_an_ideal_solar_cell_0.5_μm_thick_by_direct_absorption_percent": 19.5}, "structure": {"cell": {"a": 7.5, "b": 5.463, "c": 9.562, "beta": 93.09}, "sites": [["K", "2e", 0.018, 0.25, 0.2075], ["Fe", "2e", 0.525, 0.25, 0.2481], ["Cr", "2e", 0.2085, 0.25, 0.6187], ["Cr", "2e", 0.714, 0.25, 0.9017], ["O", "2e", -0.0022, 0.25, 0.6118], ["O", "2e", 0.2614, 0.25, 0.442], ["O", "2e", 0.4453, 0.25, 0.4385], ["O", "2e", 0.6271, 0.25, 0.0551], ["O", "2e", 0.928, 0.25, 0.9234], ["O", "4f", 0.2856, 0.4996, 0.6975], ["O", "4f", 0.3469, 0.5007, 0.1871]], "relaxed_in": "r²SCAN+U (U = 2.5 eV on Fe and 1 eV on Cr)", "starting_structure": "a calculated one from the Alexandria database"}, "ground_state": {"method": "r²SCAN+U", "program": "dft", "energy_above_hull_meV_per_atom": 91, "magnetic_order": "ferromagnetic", "kind_of_order_is_decided_in_this_method": false}, "notes_on_the_results": {"notes": ["Every transition is moved up by 0.72 eV, which makes the least direct gap 1.45 eV, as in HSE06. The band gap in HSE06 is 1.43 eV, and without phonons nothing is absorbed between the two.", "The transition across r²SCAN+U's least direct gap, at the zone-boundary point k = (0, 0, 0.5), is forbidden or nearly so: its Kane energy 2|p|²/m is under 0.01 eV. The first transition at that point whose mean Kane energy is 1 eV or more lies 2.91 eV higher.", "Direct absorption that is under 1 per μm, but can still matter in a thick piece, begins at the least direct gap of 1.45 eV.", "Some polarisation reaches 1 per μm at 1.78 eV, and at 2.48 eV all of them do, a spread of 0.70 eV. The first polarisation lies at 31° from c and the last at 25° from a, 81° apart.", "Up to 8 eV, the mean ε₂, smoothed by 0.1 eV, has peaks of 2.3 at 2.5 eV, 6.1 at 4.4 eV and 4.7 at 6.2 eV.", "Light of 589 nm lies above the direct gap, so the index there is the real part of a complex one, which we haven't tested and which can change fast with the wavelength. The mean index doesn't rise from 656 nm to 486, where it is 2.41 and 2.21, so it has no Abbe number.", "Sunlight (AM1.5G) offers 31.6 mA/cm² above the band gap of 1.43 eV, of which a film 500 nm thick on a mirror, with no reflection at its front, absorbs 18.9. With only the radiative loss of a perfect absorber with that gap, a film's efficiency would be 19.5%.", "The remaining notes are on the crystal's structure and ground state.", "The magnetic order is undecided, since the lowest states are too close to rank with confidence.", "The gap depends on the order: in r²SCAN+U and on the same k-points, another state, with opposed spins and no net moment, has a gap that is 0.10 eV wider."]}, "run_times": {"this_property": ["HSE06 single point with band energies (26 atoms, 18 k-points, bands at 7 k-points, spin-polarised): 84 s on 16 vCPUs (Intel Xeon).", "r²SCAN+U single point with independent-particle optics (26 atoms, 100 k-points, 50-point k-mesh for the optics, 224 bands, k·p interpolation between the k-points, spin-polarised): 1.8 min on 16 vCPUs (Intel Xeon).", "r²SCAN+U single point with independent-particle optics (26 atoms, 100 k-points, 1 k-point for the optics, 64 empty bands, spin-polarised): 2.0 min on 16 vCPUs (Intel Xeon).", "Together these used 83 vCPU-minutes."]}}